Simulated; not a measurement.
{"formula": "Ta4AlC3", "space_group": "P6_3/mmc", "property": "vacancy", "of": {"defect": "C vacancy", "site": ["C", "2a", 0, 0, 0], "charge": 0}, "method": {"name": "r²SCAN supercell, relaxed in a fixed cell", "program": "dft", "known_error": "In 25 pure metals the vacancy's energy was 0.3 eV from the measured one on average and up to 1.1 eV off; no alloy or metallic compound was checked, and of magnetic compounds only two oxides, whose O vacancies were 0.3 and 0.9 eV too high."}, "notes": ["It is in a supercell of 112 atoms that repeats every 8.3 Å.", "In the compound the chemical potential of C is at most its element's, and wherever it is lower, the vacancy costs less by as much.", "An element's sites are numbered in the order in which the structure lists them.", "The values leave out spin–orbit coupling."], "caution": "The crystal's structure or ground state is in some doubt; see the notes after the results.", "structure": {"cell": {"a": 3.125, "c": 24.167}, "sites": [["Ta", "4e", 0, 0, 0.1574], ["Ta", "4f", "1/3", "2/3", 0.0553], ["Al", "2c", "1/3", "2/3", 0.25], ["C", "2a", 0, 0, 0], ["C", "4f", "1/3", "2/3", 0.6079]], "relaxed_in": "r²SCAN", "starting_structure": "a measured one from the Crystallography Open Database"}, "values": {"formation_energy_with_its_atom_put_in_its_element_eV": 0.62, "the_same_with_no_atom_moved_eV": 0.85, "element_as": "graphite (space group P6_3/mmc)", "change_of_net_moment_muB": 0.0}, "ground_state": {"method": "r²SCAN", "program": "dft", "energy_above_hull_meV_per_atom": 4, "magnetic_order": "none"}, "notes_on_the_results": {"notes": ["Of the sites that DFT relaxed, the cheapest is C1.", "Relaxing moves the nearest atoms: 6 Ta by 0.03 Å outwards on average.", "A learned potential (PET-OMat) gave DFT its first guesses, and found no other low minimum by pushing the atoms around this vacancy. Also relaxed: C2, 0.26 eV higher (its largest move is Al's 0.05 Å).", "The remaining notes are on the crystal's structure and ground state.", "Learned potentials relaxed some other structures of this formula and put them higher, and DFT didn't calculate them, so one may still be lower."]}, "run_times": {"this_property": ["Choice of a supercell: 2 s on 16 vCPUs (AMD EPYC).", "The learned potential PET-OMat, relaxations of a supercell with a vacancy (111 atoms, 2 defect positions): 41 s on 16 vCPUs (Intel Xeon).", "r²SCAN relaxation in a fixed cell, 3 runs (32 k-points): from 46 s (112 atoms, 5 steps) to 2.0 min (111 atoms, 6 steps) on 16 vCPUs (AMD EPYC), summing to 3.9 min.", "r²SCAN single point, 9 runs: from 14 s (16 atoms, 224 k-points) to 2.1 min (111 atoms, 32 k-points, spin-polarised) on 16 vCPUs, summing to 12 min.", "Together these used 4.5 vCPU-hours.", "Its runs, timed or not, include those on the perfect crystal, but not any shared ones behind its element's energy."]}}